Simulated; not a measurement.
{"formula": "Pd2NiSi", "space_group": "Cmcm", "property": "band gap", "method": {"name": "HSE06, without phonons or spin–orbit coupling", "program": "dft", "known_error": "In our tests HSE06 closed several narrow gaps, of up to 0.3 eV, and an optical one of 0.75 eV. A zero can also be false where the real crystal has a lower symmetry."}, "values": {"band_gap_eV": 0.0}, "structure": {"cell": {"a": 2.781, "b": 10.163, "c": 7.401}, "sites": [["Pd", "8f", 0, 0.1306, 0.0548], ["Ni", "4c", 0, 0.4509, 0.25], ["Si", "4c", 0, 0.7711, 0.25]], "relaxed_in": "r²SCAN", "starting_structure": "a calculated one from the Alexandria database"}, "ground_state": {"method": "r²SCAN", "program": "dft", "energy_above_hull_meV_per_atom": 111, "band_gap_eV": 0.0, "magnetic_order": "none"}, "run_times": {"this_property": ["HSE06 single point with band energies (8 atoms, 144 k-points, bands at 10 k-points): 20 s on 16 vCPUs (AMD EPYC)."]}}